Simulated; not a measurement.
{"formula": "Nb2P4O15", "space_group": "P2_1", "property": "point defect", "of": {"defect": "interstitial Li"}, "method": {"name": "HSE06 supercell at one k-point, with the atoms held where r²SCAN left them after a search in PBEsol, and corrected for its size", "program": "VASP 6.6.1, with our DFT code for the band gap and the permittivities, and pydefect 0.10.1 for the correction"}, "notes": ["Charges from +1 to −1 were calculated, in a supercell of 84 atoms whose images lie 10.7 Å apart. There, at one mean-value k-point, away from Γ, VASP relaxed eight defect structures with PBEsol, and then, with r²SCAN, the best at each charge that the defect held. A relaxation stops, often at its first step in the second functional, once it is predicted to gain under 4 meV more in the first or 8 meV in the second, and that gain is counted. One that runs out of steps may have up to 50 meV left. The size correction (after Kumagai and Oba) uses a static permittivity of 6.6 to 8.3 by axis.", "Only its likeliest places were calculated, so a lower one may have been missed.", "The remaining notes are on the crystal's structure and ground state.", "In a wide-gap oxide of Ti, V, Nb, Ta, Mo or W, the gap in r²SCAN is typically 0 to 15% below the measured edge of absorption, by our tests."], "caution": "Some of these results are doubtful; see the notes after them.", "structure": {"cell": {"a": 8.435, "b": 6.649, "c": 10.951, "beta": 105.79}, "sites": [["Nb", "2a", 0.1961, 0, 0.4017], ["Nb", "2a", 0.2158, 0.9766, 0.8975], ["P", "2a", 0.1732, 0.6731, 0.1432], ["P", "2a", 0.1901, 0.2971, 0.6577], ["P", "2a", 0.413, 0.6149, 0.6113], ["P", "2a", 0.4163, 0.3512, 0.1456], ["O", "2a", 0.0153, 0.5566, 0.094], ["O", "2a", 0.0355, 0.4152, 0.5983], ["O", "2a", 0.1606, 0.2149, 0.3159], ["O", "2a", 0.1707, 0.809, 0.7769], ["O", "2a", 0.1735, 0.809, 0.2534], ["O", "2a", 0.1993, 0.2271, 0.7909], ["O", "2a", 0.2193, 0.1273, 0.5739], ["O", "2a", 0.2218, 0.7826, 0.0376], ["O", "2a", 0.2815, 0.7108, 0.5113], ["O", "2a", 0.3089, 0.1986, 0.0661], ["O", "2a", 0.319, 0.5193, 0.1975], ["O", "2a", 0.3451, 0.4425, 0.6823], ["O", "2a", 0.4463, 0.0215, 0.4294], ["O", "2a", 0.464, 0.957, 0.9143], ["O", "2a", 0.4818, 0.7692, 0.7213]], "relaxed_in": "r²SCAN", "starting_structure": "a calculated one from the Materials Project"}, "values": {"stable_charges": null, "transition_levels": null}, "ground_state": {"method": "r²SCAN", "program": "our DFT code", "energy_above_hull_meV_per_atom": 15, "magnetic_order": "none"}, "notes_on_the_results": {"notes": ["VASP then ran HSE06 on three of the defect's structures and on the perfect cell, with the atoms held. Those are the states that were stable in r²SCAN or might become so, and the hybrid hasn't tested any other charge. The valence-band top is the perfect cell's highest level, moved by r²SCAN's step from its k-point to the true top, and the gap of 5.3 eV is HSE06's by our DFT code.", "Its levels in HSE06 aren't settled, since not every run finished soundly.", "Counting from the valence-band top, the study from r²SCAN's energies, in the same gap, has (+1/0) at 4.39 eV.", "These further numbers aren't settled. By HSE06's own states, at +1 and −1, (+1/−1) lies 0.45 eV below the conduction-band bottom.", "The remaining notes are on the crystal's structure and ground state.", "The crystal's relaxation began in space group P1 with 42 atoms in the primitive cell, and ended within 0.03 Å of the higher symmetry of space group P2_1."], "on_the_method": {"known_error": "This sort of defect wasn't checked systematically, but donors' levels deeper than 0.1 eV were 0.3 eV from measured ones on average, and anion vacancies' 0.5 eV."}}, "run_times": {"this_property": ["Our DFT code, r²SCAN single point, 2 runs (42 atoms): 22 s (18 k-points) and 73 s (72 k-points) on 16 vCPUs (Intel Xeon).", "Our DFT code, HSE06 single point with band energies (42 atoms, 12 k-points, bands at 1 k-point): 7.6 min on 16 vCPUs (Intel Xeon).", "Our DFT code, r²SCAN single point with band energies (42 atoms, 45 k-points, bands at 4 k-points): 46 s on 16 vCPUs (Intel Xeon).", "Our DFT code, r²SCAN DFPT Γ-point phonons, permittivity and Born charges with their ground state (42 atoms, 18 k-points, further k-points of its own for the field's response): 4.5 min on 16 vCPUs (AMD EPYC).", "pydefect, finite-size charge corrections, 10 runs: 1 to 3 s each on 4 vCPUs (AMD EPYC), summing to 19 s.", "Its runs, timed or not, include those on the perfect crystal, and the semilocal search for the defect's structures."]}}